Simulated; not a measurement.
{"formula": "Ce5Ru3Al2", "space_group": "R3", "property": "magnetic ground state among collinear orders", "method": {"name": "r²SCAN", "program": "dft", "known_error": "On compounds of Ce, Yb and the actinides in our tests, it told rightly whether a magnet has a net moment or is an antiferromagnet in 29 of 41, and gave moments to 30 of 43 that have no magnetic order. Its competing phases and elements may have used any of our builds. Put on one zero, their energies agreed within 0.13 meV per atom in nine of ten, but about one magnetic run in fifty ended in another state."}, "notes": ["The moments are spins alone, and a site's is that within a sphere whose radius is about 0.4 of its atom's shortest bond.", "A label such as Ce1 counts that element's sites, in the structure's order.", "The polarisation is averaged over about 0.1 eV.", "r²SCAN leaves the 4f electron of trivalent Ce at the Fermi level, which can make an insulator a metal. A partly filled 4f shell has several states in r²SCAN, and a calculation can end in one that is up to 0.1 eV per atom above the lowest.", "r²SCAN can give a metal moments that are too large, or that the real one lacks, and can choose the wrong order.", "The moment on Ce is the spin alone, without the orbital moment, which opposes the spin and is usually larger."], "caution": "Some of these results are doubtful; see the notes after them.", "values": {"magnetic_order": "ferromagnetic", "kind_of_order_is_decided_in_this_method": true, "net_moment_μB_per_formula_unit": 4.51, "magnetisation_T": 0.23, "site_moments_μB": {"Ce1": 0.43, "Ce2": 0.85, "Ce3": 0.38, "Ce4": 0.91, "Ru1": -0.07, "Ru2": -0.09}, "spin_polarisation_at_fermi_level_percent": 45, "list_of_orders": [{"order": "parallel spins", "energy_meV_per_magnetic_atom": 0}, {"order": "spins opposed in all of the Ce1–Ce4 pairs at 3.43 Å, none of the Ce4–Ce4 pairs at 3.54 Å and all of the Ce2–Ce4 pairs at 3.58 Å", "energy_meV_per_magnetic_atom": 16.5}, {"order": "spins opposed in none of the Ce1–Ce4 pairs at 3.43 Å, all of the Ce4–Ce4 pairs at 3.54 Å and none of the Ce2–Ce4 pairs at 3.58 Å", "energy_meV_per_magnetic_atom": 20}]}, "structure": {"cell": {"a": 13.872, "c": 8.278}, "sites": [["Ce", "3a", 0, 0, 0], ["Ce", "9b", 0.021, 0.7854, 0.7271], ["Ce", "9b", 0.0682, 0.1869, 0.329], ["Ce", "9b", 0.0999, 0.4156, 0.5863], ["Ru", "9b", 0.1628, 0.4667, 0.2441], ["Ru", "9b", 0.1644, 0.6938, 0.7747], ["Al", "3a", 0, 0, 0.6144], ["Al", "9b", 0.1396, 0.7726, 0.0514]], "relaxed_in": "r²SCAN", "starting_structure": "a calculated one from the Materials Project"}, "ground_state": {"method": "r²SCAN", "program": "dft", "energy_above_hull_meV_per_atom": 28}, "notes_on_the_results": {"notes": ["By their coarse meshes of k-points, the list's energies can be several meV off.", "This is the lowest state found from 15 collinear starts. The list's distances and energies, per magnetic atom, are from rougher runs with fewer k-points, on the structure relaxed from parallel spins. With the full k-points, and relaxed only where that promised a gain, the best other state lies 16.5 meV per magnetic atom higher. The list leaves out further states, from +21 up. The atoms that count as magnetic here are 3/5 of the Ce."]}}